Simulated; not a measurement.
{"formula": "K6SI2Cl2", "space_group": "C2/m", "property": "effective masses", "method": {"name": "r²SCAN+rVV10 without spin–orbit coupling or phonons, as the bare bands' conductivity masses, averaged over each edge's carriers at 300 K", "program": "The DFT code and BoltzTraP2 26.3.1", "known_error": "We have no test on bands as narrow as its holes', whose masses depend strongly on the functional, and whose real carriers often hop as small polarons, while in our tests the electrons' masses of 12 semiconductors were 8% off HSE06's."}, "notes": ["A carrier's mass is the harmonic mean over directions.", "The distance to the next band is the least at one k-point, among the states within 0.1 eV of the edge.", "A density-of-states mass gives the effective density of states at 300 K, and can lie under the conductivity mass where a band isn't parabolic.", "Values are capped at 50 mₑ. A heavier mass is only rough, and the interpolation's noise can make it far too light.", "The remaining notes are on the crystal's structure and ground state.", "The gap in r²SCAN+rVV10 is typically 20 to 30% too narrow, by our tests."], "structure": {"cell": {"a": 8.011, "b": 13.765, "c": 8.422, "beta": 109.24}, "sites": [["K", "4i", 0.2391, 0, 0.7908], ["K", "8j", 0.2223, 0.1674, 0.2006], ["S", "2a", 0, 0, 0], ["I", "4h", 0, 0.1747, 0.5], ["Cl", "4g", 0, 0.34, 0]], "relaxed_in": "r²SCAN+rVV10", "starting_structure": "a calculated one from the Alexandria database"}, "values": {"electron_mass_mₑ": 0.54, "electron_masses_by_direction_mₑ": {"at 8° from a": 0.51, "along b": 0.52, "at 8° from the normal to the ab plane": 0.6}, "electron_density_of_states_mass_mₑ": 0.52, "effective_density_of_conduction_states_at_300_K_per_cm3": 9.5e+18, "conduction_bottom_at": "Γ", "distance_to_the_next_conduction_band_eV": 1.78, "hole_mass_mₑ": 46, "hole_masses_by_direction_mₑ": {"at 5° from c": 20, "along b": "over 50", "at 5° from the normal to the bc plane": "over 50"}, "hole_density_of_states_mass_mₑ": 17, "effective_density_of_valence_states_at_300_K_per_cm3": 1.7e+21, "valence_top_at": "Γ", "distance_to_the_next_valence_band_eV": 0.03}, "ground_state": {"method": "r²SCAN+rVV10", "program": "dft", "energy_above_hull_meV_per_atom": 59, "magnetic_order": "none"}, "notes_on_the_results": {"notes": ["Holes, whose edge lies at Γ: 20.4 mₑ at 5° from c, 98 along b and 190 at 5° from the normal to the bc plane, with a harmonic mean of 46.4. Their density-of-states mass, with all bands and valleys, is 16.9 mₑ. At the edge's own wavevector, the next band lies 0.10 eV lower. Among the states within 0.1 eV of the edge, that vertical distance falls to about 0.03 eV."]}, "run_times": {"this_property": ["r²SCAN+rVV10 single point with band energies, 5 runs (11 atoms, 3×3×3 k-mesh): from 10 s (bands at 82 k-points) to 24 s (bands at 320 k-points) on 16 vCPUs (Intel Xeon), summing to 79 s.", "BoltzTraP2, band interpolation and Boltzmann transport (11 atoms, 4 bands, 232 irreducible k-points): 3 s on 4 vCPUs (AMD EPYC).", "Together these used 21 vCPU-minutes."]}}